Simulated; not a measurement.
{"formula": "La4CoSn", "space_group": "C2/m", "property": "magnetic ground state among collinear orders", "method": {"name": "r²SCAN", "program": "dft", "known_error": "On metals with no moment on V to Ni or in an f shell in our tests, it told rightly whether a magnet has a net moment or is an antiferromagnet in 4 of 7, gave moments to 7 of 18 that have no magnetic order, and made weak magnets' moments several times too large. Its competing phases and elements may have used any of our builds. Put on one zero, their energies agreed within 0.13 meV per atom in nine of ten, but about one magnetic run in fifty ended in another state."}, "notes": ["The moments are spins alone, and a site's is that within a sphere whose radius is about 0.4 of its atom's shortest bond.", "A label such as La2 counts that element's sites, in the structure's order.", "The values with spin–orbit coupling rest on a further run, with no atom moved and the spins started along c. All the others leave it out.", "r²SCAN puts the magnetic metals Cr, Fe and Co too low in energy beside many of their compounds, so one that has been made can seem unstable, most of all where that element is among its competing phases."], "caution": "Some of these results are doubtful; see the notes after them.", "structure": {"cell": {"a": 17.314, "b": 7.108, "c": 6.18, "beta": 108.78}, "sites": [["La", "4g", 0, 0.2437, 0], ["La", "4i", 0.2993, 0, 0.7986], ["La", "8j", 0.1174, 0.2455, 0.6058], ["Co", "4i", 0.4654, 0, 0.6501], ["Sn", "4i", 0.1928, 0, 0.1987]], "relaxed_in": "r²SCAN", "starting_structure": "a calculated one from the Alexandria database"}, "values": {"magnetic_order": "ferromagnetic", "kind_of_order_is_decided_in_this_method": false, "net_moment_μB_per_formula_unit": 0.31, "magnetisation_T": 0.02, "site_moments_μB": {"La2": 0.06, "Co": 0.03}, "spin_polarisation_at_fermi_level_percent": -4, "with_spin_orbit": {"net_spin_moment_μB_per_formula_unit": 0.49}, "without_it_on_the_same_k_points": {"net_spin_moment_μB_per_formula_unit": 0.5}, "list_of_orders": [{"order": "parallel spins", "energy_meV_per_magnetic_atom": 0}, {"order": "no moments", "energy_meV_per_magnetic_atom": 1.9}]}, "ground_state": {"method": "r²SCAN", "program": "dft", "energy_above_hull_meV_per_atom": 41}, "notes_on_the_results": {"notes": ["By their coarse meshes of k-points, the list's energies can be several meV off.", "The polarisation is averaged over about 0.1 eV, and is negative since it favours the minority spin.", "The magnetic order is undecided, since the lowest states are too close to rank with confidence. One of them has no moments, and the values are for another. DFT often gives a metal weak moments that the real one lacks, so this one's may not be real.", "No state is clearly lower than this one, of those found from seven collinear starts. The list's distances and energies, per magnetic atom, are from rougher runs with fewer k-points, on the structure relaxed from parallel spins. With the full k-points, and relaxed only where that promised a gain, the best other state lies 1.8 meV per magnetic atom higher. Most of the moment lies outside the spheres of the atoms that count as magnetic, so these energies aren't couplings between those atoms' spins. One rougher run, whose opposed spins are slight within the atomic spheres, ended 1.0 meV per magnetic atom above parallel spins, and isn't counted among the other states. The atoms that count as magnetic here are 1/4 of the La and all of the Co.", "Its states at the Fermi level have no value with spin–orbit coupling, since the ground state and the further runs with it and without it don't all have the same net moment, which may or may not be the coupling's doing."]}}